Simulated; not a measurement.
{"subject": "Diffusion of one N adatom on Fe(110)", "series": ["Adatoms on Fe(110), in which the adatom changes", "N adatoms on metals' bcc (110) faces, in which the substrate's metal changes"], "substrate": "The cell has Fe₆₄ and one adatom, in 9.91 × 9.91 Å at 109°, and is 21.6 Å high. It was cut from the bcc crystal (a = 2.861 Å in RPBE), with close-packed rows along x, and its lowest 32 atoms are held. In RPBE the slab's moments of over 0.3 μB are all parallel. The clean slab was relaxed in each semilocal method, also from one random shake, which found nothing lower by over 0.02 eV. No other reconstruction was tried, whatever the real face does.", "method": {"RPBE": "Plane-wave PAW in the DFT code, with a cutoff of 510 eV (the middle of a smooth one), 3 × 3 k-points centred on Γ, Gaussian smearing of 0.15 eV extrapolated to zero, and a dipole correction. Spin is collinear, with a free moment. Each site and saddle is converged to 0.03 eV/Å on DFT's own forces, and each saddle's DFT curvature along its path is negative or nearly zero, unless a doubt says otherwise. Forces had an SCF tolerance of 1e-6 eV an atom, which is looser than the default. Each energy had the default, and the program's search for lower electronic states. In a magnetic slab that search keeps the order of the slab's moments.", "r²SCAN+rVV10": "Converged in the same way at its own lattice constant (-0.2%), with a cutoff of 510 eV. Its points began at RPBE's, and it had no search of its own for other sites or paths.", "search": "The learned potential PET-OMat-S v1.0.0, corrected to this case's 9 RPBE points, proposed the structures. From 6 unlike places it found 1 site and traced 2 paths between sites. Exchange with the surface's atoms isn't covered. Every energy here is DFT's, but which sites a saddle joins, and the stability of each point in other directions, rest on that corrected potential.", "left_out": "The energies have no zero-point or thermal part, and no spin–orbit coupling. The cell is neutral, and the surface has no defects but those named."}, "known_errors": ["Against 87 measured barriers on flat faces, mostly of metals, r²SCAN+rVV10's median error is 26% (0.08 eV), more often too high than too low, which misses our mark of 20%. Between cases that share an adatom or a substrate and differ by over 0.1 eV, it has the right order in 169 of 186 pairs, with a mean error of 47% of the mean difference. The measurements have errors too, and those of different laboratories sometimes differ severalfold. On the 67 that all three have, the median errors are 25% in r²SCAN+rVV10, 26% in PBEsol and 19% in RPBE.", "Against 26 measured adsorption energies of metal atoms, nearly all on metals, r²SCAN+rVV10's median error is 26% (0.53 eV; always guessing the measured median gives 15%), and it binds too strongly in 21. That misses our mark of 10%.", "A harder search from other starts, begun on another potential, was made for 24 random cases of this sort. It changed none of 31 barriers by over 0.03 eV, and 2 more had a value in only one of the searches. Rearranged structures are only met by chance, and it met one over 0.1 eV below the usual search's lowest in 1 of those cases. In one its lowest site was 1.6 eV (20%) higher.", "In 15 random cases on flat metals, two more layers with a finer k-mesh and more vacuum changed barriers by a mean of 0.01 eV (2% of their mean size) and at most 0.03 eV, and adsorption energies by a mean of 0.04 eV (1% or less of their mean size) and at most 0.14 eV. In 1 case the larger cell gave no barrier. In one more the two cells' lowest sites were unlike structures, 2.8 eV apart.", "In 11 random cases on flat metals, a wider cell changed barriers by a mean of 0.01 eV (3% of their mean size) and at most 0.07 eV, and adsorption energies by a mean of 0.04 eV (1% of their mean size) and at most 0.11 eV. In one more the two cells' lowest sites were unlike structures, 1.1 eV apart."], "meanings": "An adsorption energy is from the clean slab and the free atom, and is negative where the atom binds. A barrier for hopping is the highest saddle on the lowest route that was found from the adatom's lowest site to a copy of it, less that site's energy. A structure counts as rearranged, and not as a site, if an atom of the slab has left its place, or if the adatom lies over 2 Å below where it would touch the slab from above (by covalent radii).", "energies_eV": {"barrier for hopping, in the easiest direction": {"RPBE": 0.727, "r²SCAN+rVV10": 0.812}, "adsorption energy": {"RPBE": -6.197, "r²SCAN+rVV10": -6.246}}, "rates_per_second": {"about": "At 25, 100, 250 and 400 °C, for crossing one copy of that saddle from the site that its barrier counts from, by transition-state theory with no tunnelling or recrossing. Every method takes RPBE's prefactors, which treat the adatom alone, on a held slab, as a quantum harmonic oscillator. The prefactors haven't been checked against measurements, and an error of 0.1 eV in a barrier changes a rate 49-fold at 25 °C and 5.6-fold at 400 °C.", "hopping, in the easiest direction": {"prefactor": "6.1e12, 6.2e12, 6.2e12, 6.3e12 (from vibrations of 9.6, 9.9 and 18.5 THz at the site, and 15.8 and 17.7 THz across the saddle)", "RPBE": "3.2e0, 9.4e2, 6.2e5, 2.3e7", "r²SCAN+rVV10": "1.2e-1, 6.7e1, 9.4e4, 5.2e6"}}, "routes_in_RPBE": {"barrier for hopping, in the easiest direction": "Routes of this height span the whole plane. On the corrected potential one of them has 1 move, of 2.5 Å, and advances by (0.8, -2.3) Å."}, "sites_and_saddles_in_RPBE": {"lowest site": {"place": "a long bridge (the lattice's own site)", "nearest_neighbours_A": "2 Fe at 1.78, 2 Fe at 1.98", "height_over_the_clean_slab's_outermost_atom_A": 0.53, "most_displaced_atom_of_the_slab": "Fe, by 0.27 Å", "adatom's_Bader_charge_e": -1.17, "adatom's_Hirshfeld_moment_muB_along_the_top_layer's": -0.08, "change_in_the_work_function_eV": 0.06, "atoms_around_the_adatom_A": "N 0.00 0.00 0.00; Fe 0.98 1.38 -0.56; Fe -0.98 -1.38 -0.56; Fe 1.56 -1.10 -0.52; Fe -1.56 1.10 -0.52; Fe 0.00 0.00 -2.56; Fe 2.48 0.02 -2.55; Fe -0.81 2.34 -2.55; Fe 0.81 -2.34 -2.55; Fe -2.48 -0.02 -2.55; Fe 3.37 1.20 -0.53; Fe 0.01 3.57 -0.53; Fe -0.01 -3.58 -0.53; Fe -3.37 -1.20 -0.53; Fe 1.67 2.37 -2.59; Fe -1.67 -2.37 -2.59"}, "saddle of the hop": {"energy_over_the_lowest_site_eV": 0.727, "place": "a short bridge", "nearest_neighbours_A": "2 Fe at 1.72", "height_over_the_clean_slab's_outermost_atom_A": 1.05, "most_displaced_atom_of_the_slab": "Fe, by 0.12 Å", "adatom's_Bader_charge_e": -0.96, "adatom's_Hirshfeld_moment_muB_along_the_top_layer's": -0.12, "change_in_the_work_function_eV": 0.1, "adatom's_rough_share_of_the_motion_along_the_path": 0.95, "atoms_around_the_adatom_A": "N 0.00 0.00 0.00; Fe 1.33 -0.08 -1.08; Fe -1.33 0.07 -1.08; Fe 0.39 2.25 -0.98; Fe -0.39 -2.25 -0.98; Fe -0.42 1.17 -3.09; Fe 0.43 -1.17 -3.09; Fe -2.12 2.37 -1.07; Fe 2.12 -2.38 -1.07; Fe 2.88 2.30 -1.06; Fe -2.88 -2.30 -1.06; Fe -3.73 0.03 -1.04; Fe 3.73 -0.04 -1.04; Fe 2.06 1.16 -3.08; Fe -2.06 -1.16 -3.08"}}, "clean_surface": {"work_function_eV": {"RPBE": 4.62, "r²SCAN+rVV10": 4.99}, "top_layer's_d_band_centre_from_the_Fermi_level_eV": {"RPBE": {"Fe": -0.7}}, "largest_Hirshfeld_moment_of_an_atom_muB": {"RPBE": 2.73, "r²SCAN+rVV10": 2.88}}, "free_atom": {"moment_muB": {"RPBE": 3.0, "r²SCAN+rVV10": 3.0}}, "run_times": ["r²SCAN+rVV10 relaxation of a bulk metal in the DFT code (1 atoms): 10 s on 8 vCPUs (AMD EPYC).", "r²SCAN+rVV10 relaxation of a clean slab (64 atoms): 313 s on 16 vCPUs (AMD EPYC).", "RPBE relaxation of a bulk metal in the DFT code (1 atoms): 7 s on 8 vCPUs (AMD EPYC).", "RPBE relaxation of a clean slab, 2 runs (64 atoms): 170 to 349 s each on 16 vCPUs (Intel Xeon).", "search for sites and paths on the learned potential PET-OMat-S v1.0.0 (65 atoms): 60 s on 8 vCPUs (Intel Xeon).", "RPBE single points that steer the search in the DFT code, 3 runs (65 atoms): 10 to 25 s each on one H100.", "search for sites and paths on the learned potential PET-OMat-S v1.0.0, corrected to the DFT points so far, 2 runs (65 atoms): 104 to 180 s each on 8 vCPUs (Intel Xeon).", "RPBE points that settle a minimum, and its search for lower states, in the DFT code (65 atoms): 32 s on one H100.", "RPBE points that settle a saddle, and its search for lower states, in the DFT code (65 atoms): 29 s on one H100.", "RPBE single point of a clean slab, with the search for lower states, in the DFT code (64 atoms): 21 s on one H100.", "RPBE states of a free atom in the DFT code (1 atoms): 16 s on 8 vCPUs (AMD EPYC).", "RPBE single points for the adatom's vibrations in the DFT code, 2 runs (65 atoms): 28 to 41 s each on one H100.", "r²SCAN+rVV10 single point of a clean slab, with the search for lower states, in the DFT code (64 atoms): 958 s on 16 vCPUs (Intel Xeon).", "r²SCAN+rVV10 states of a free atom in the DFT code (1 atoms): 41 s on 8 vCPUs (AMD EPYC).", "r²SCAN+rVV10 points that settle a minimum, and its search for lower states, in the DFT code (65 atoms): 37 s on one H100.", "r²SCAN+rVV10 points that settle a saddle, and its search for lower states, in the DFT code (65 atoms): 41 s on one H100."]}